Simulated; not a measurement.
{"formula": "K2Cd(N3)4", "space_group": "C2/m", "property": "elastic stiffness", "method": {"name": "r²SCAN, from the stresses under strains of about 1% with the atoms relaxed, at 0 K", "program": "dft", "known_error": "In our tests of r²SCAN on semiconductors and insulators without moments, the bulk modulus was typically 6% from the measured one (167 crystals), and the shear modulus 4%, mostly too high (57)."}, "notes": ["The constants are the independent ones, in Voigt's notation, with x along a and y in the plane of a and b.", "The remaining notes are on the crystal's structure and ground state.", "r²SCAN makes azides too stable beside N₂. So an azide can seem stable though the real one would release energy by giving off N₂.", "The gap in r²SCAN is typically 20 to 30% too narrow, by our tests."], "caution": "Some of these results are doubtful; see the notes after them.", "values": {"bulk_modulus_GPa": null, "shear_modulus_GPa": null, "young_modulus_GPa": null, "poisson_ratio": null, "elastically_stable": null, "elastic_constants_GPa": {"C11": 37.6, "C12": 17.7, "C13": 14.9, "C22": 40.5, "C23": 14.3, "C33": 19.3, "C44": 3.9, "C55": 15.3, "C66": 8.5, "C15": 11.6, "C25": 4.3, "C35": -0.2, "C46": -5.7}, "density_g_per_cm3": 2.49}, "structure": {"cell": {"a": 14.357, "b": 3.804, "c": 8.775, "beta": 93.16}, "sites": [["K", "4i", 0.346, 0, 0.3263], ["Cd", "2a", 0, 0, 0], ["N", "4i", 0.0022, 0, 0.7345], ["N", "4i", 0.0676, 0, 0.3447], ["N", "4i", 0.1347, 0, 0.4255], ["N", "4i", 0.2541, 0, 0.851], ["N", "4i", 0.3256, 0, 0.9178], ["N", "4i", 0.3987, 0, 0.9894]], "relaxed_in": "r²SCAN", "starting_structure": "a calculated one from the Materials Project"}, "ground_state": {"method": "r²SCAN", "program": "dft", "energy_above_hull_meV_per_atom": 208, "magnetic_order": "none"}, "notes_on_the_results": {"notes": ["Hill's mean would give a bulk modulus of 19.5 GPa and a shear modulus of 4.5 GPa. Those may be far off, and don't count as results, since a strain in the proportions ε₄ = 1, ε₆ = 0.7 costs too little to tell whether the crystal is mechanically stable."]}, "run_times": {"this_property": ["r²SCAN relaxation in a fixed cell for the elastic constants, 9 runs (15 atoms, 80 k-points): from 6 s (1 step) to 17 s (7 steps) on 16 vCPUs (AMD EPYC), summing to 2.1 min."]}}